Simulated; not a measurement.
{"formula": "PbBi4S7", "space_group": "Cm", "property": "refractive index and optical absorption", "method": {"name": "r²SCAN+rVV10 by independent particles, moved to HSE06's gap, without excitons, local fields, phonons or spin–orbit coupling", "program": "dft", "known_error": "In our test on PbTe, whose gap spin–orbit coupling nearly closes, this method falsely made it a solar cell of 28% efficiency."}, "notes": ["If p, d or f levels of Pb and Bi form a band edge, spin–orbit coupling mixes them, which can brighten a weak or forbidden transition, though not one that parity forbids, and can shrink the spread between polarisations.", "The onsets share the error of HSE06's gap. In our tests on 56 compounds of Tl, Pb or Bi, HSE06 without spin–orbit coupling missed the measured gap by 0.5 eV on average, and was usually too wide.", "Coordinates of k are in the reciprocal axes of the conventional cell.", "The remaining notes are on the crystal's structure and ground state.", "The ground state's two gaps alone don't show whether spin–orbit coupling has inverted the bands.", "Without spin–orbit coupling, the gap in r²SCAN+rVV10 of a compound of Pb, Bi or Po can be far wider than the real one, as it is in PbTe and Bi₂Te₃.", "With spin–orbit coupling a gap in r²SCAN+rVV10 is usually too narrow, unless the bands are inverted, so it needn't be nearer the real one than the gap without."], "caution": "Some of these results are doubtful; see the notes after them.", "structure": {"cell": {"a": 13.306, "b": 4.003, "c": 12.08, "beta": 105.25}, "sites": [["Pb", "2a", 0, 0, 0], ["Bi", "2a", 0.222, 0, 0.7751], ["Bi", "2a", 0.3345, 0, 0.2129], ["Bi", "2a", 0.4632, 0, 0.6362], ["Bi", "2a", 0.6427, 0, 0.3686], ["S", "2a", 0.0735, 0, 0.5596], ["S", "2a", 0.2888, 0, 0.4284], ["S", "2a", 0.3529, 0, 0.9938], ["S", "2a", 0.6077, 0, 0.8425], ["S", "2a", 0.6843, 0, 0.1635], ["S", "2a", 0.8628, 0, 0.7359], ["S", "2a", 0.9948, 0, 0.2465]], "relaxed_in": "r²SCAN+rVV10", "starting_structure": "a calculated one from the Materials Project"}, "values": {"refractive_index_at_long_wavelengths": 3.51, "electronic_permittivity": 12.3, "refractive_index_at_589_nm": 4.49, "refractive_index_at_589_nm_by_polarisation": {"at 26° from c": 3.98, "at 11° from a": 4.52, "along b": 4.92}, "birefringence_at_long_wavelengths": 0.39, "birefringence_at_589_nm": 0.942, "abbe_number": null, "onset_of_direct_absorption_at_1_per_μm_eV": 1.84, "onset_above_band_gap_eV": 0.35, "onset_of_direct_absorption_at_10_per_μm_eV": 2.28, "direct_absorption_at_589_nm_per_μm": 2.7, "efficiency_of_an_ideal_solar_cell_0.5_μm_thick_by_direct_absorption_percent": 23.9}, "ground_state": {"method": "r²SCAN+rVV10", "program": "dft", "energy_above_hull_meV_per_atom": 8, "magnetic_order": "none"}, "notes_on_the_results": {"notes": ["Spin–orbit coupling takes much of HSE06's gap, so this spectrum, which lacks it, may be far from the real one.", "Every transition is moved up by 0.30 eV, which makes the least direct gap 1.49 eV, as in HSE06. That is also its band gap.", "The transition across r²SCAN+rVV10's least direct gap, at the zone-boundary point k = (1, 0, 0), is weak: its Kane energy 2|p|²/m is 0.77 eV, as a mean over polarisations. The first transition at that point whose mean Kane energy is 1 eV or more lies 0.80 eV higher.", "Direct absorption that is under 1 per μm, but can still matter in a thick piece, begins at the least direct gap of 1.49 eV.", "Some polarisation reaches 1 per μm at 1.56 eV, and at 1.97 eV all of them do, a spread of 0.41 eV. The first polarisation lies at 30° from a and the last at 31° from c, 75° apart. In between, the strongest absorption falls back to 1.7 per μm, at 1.84 eV.", "Up to 8 eV, the mean ε₂, smoothed by 0.1 eV, has a peak of 25 at 3.5 eV.", "Light of 589 nm lies above the direct gap, so the index there is the real part of a complex one, which we haven't tested and which can change fast with the wavelength. The mean index rises by 0.7355 from 656 to 486 nm, for an Abbe number of 4.8, which doesn't count, since the crystal absorbs at or near those wavelengths.", "Sunlight (AM1.5G) offers 29.4 mA/cm² above the band gap of 1.49 eV, of which a film 500 nm thick on a mirror, with no reflection at its front, absorbs 22.0. With only the radiative loss of a perfect absorber with that gap, a film's efficiency would be 23.9%.", "Spin–orbit coupling, which is left out, narrows the least direct gap by 0.66 eV, and may move the onsets by as much. The absorption at 589 nm could then be much stronger. A solar cell's efficiency could be far from this one.", "Spin–orbit coupling may invert these bands, which would make this spectrum's edge false.", "The remaining notes are on the crystal's structure and ground state.", "Learned potentials relaxed some other structures of this formula and put them higher, and DFT didn't calculate them, so one may still be lower."]}, "run_times": {"this_property": ["HSE06 single point with band energies (12 atoms, 60 k-points, bands at 6 k-points): 60 s on 16 vCPUs (Intel Xeon).", "r²SCAN+rVV10 single point with independent-particle optics (12 atoms, 80 k-points, 40-point k-mesh for the optics, 115 bands, k·p interpolation between the k-points): 2.0 min on 4 vCPUs (Intel Xeon).", "r²SCAN+rVV10 single point with independent-particle optics (12 atoms, 80 k-points, 1 k-point for the optics, 19 empty bands): 1.8 min on 4 vCPUs (Intel Xeon).", "Together these used 31 vCPU-minutes."]}}